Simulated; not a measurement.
{"step": "O–H → H on another O, sought towards the channel's middle, in a cell of charge +1", "site": "one of the stack's own O atoms", "place": "4.3 Å into the amorphous InGaZnO₄ from interface 2, amorphous InGaZnO₄ over amorphous SiO₂", "stack": "amorphous SiO₂ on amorphous InGaZnO₄", "series": ["a proton's hop in amorphous InGaZnO₄, towards the channel's middle, in a stack of amorphous SiO₂ on amorphous InGaZnO₄, by its depth at interface 2, amorphous InGaZnO₄ over amorphous SiO₂"], "model": "The clean cell has 245 atoms and is 11.0 × 11.0 Å in the plane. It repeats 14 Å of amorphous InGaZnO₄ and 12 Å of amorphous SiO₂, with no vacuum. The periodic stack has 14 Å of amorphous InGaZnO₄ and 12 Å of amorphous SiO₂, with two abrupt interfaces and no hydrogen. Both glasses were melted and quenched together, with walls to keep their cations from mixing, on the learned potential NEP89, and then annealed on the learned potential PET-MAD, while a restraint kept the layers from polarising along the normal. This one was chosen from 8 that r²SCAN relaxed, by their energies, gaps, built-in fields and odd coordinations. r²SCAN aged it by keeping whichever of 644 local disturbances lowered it, and relaxed its atoms and its period at a fixed area. The disorder of so small a cell leaves a built-in field of about 0.6 V/nm in the amorphous SiO₂, in r²SCAN. It is one model of many possible local structures.", "method": "Plane-wave PAW DFT in our DFT code, with waves that fade out about a cutoff of 510 eV and end at 561, the one k-point (¼, ¼, ¼) and 0.01 eV of Gaussian smearing. A model of springs sketched routes for this step, with its possible partners and the sides from which they meet. A learned potential followed those, and proposed 3 routes. The meta-GGA r²SCAN took a single point at each one's top, and relaxed the ends of each, with all atoms free in a fixed lattice. It ran a climbing-image nudged elastic band of five inner images on 1 of them. The screened hybrid HSE06 then relaxed that route's ends and band again. The values in the double range-separated hybrid HISS are single points on HSE06's structures. A charge's periodic images are removed by this study's own solution of Komsa and Pasquarello's model for layered dielectrics. A band edge is the bulk's in the same functional, lined up by the potential in its layer. Every functional's start, top and end were solved with a search for lower electronic states. This is one step at one site of one model, and another mechanism can be lower. The energies have no vibrations, tunnelling or temperature.", "known_errors": "Against 10 measured activation energies of H₂'s reaction with dangling bonds and of the H's loss, with zero-point terms, HSE06 was 0.35 eV off on average (16% of their size). That missed our marks, but beat predicting no change between like cases. The others' mean misses were: HISS 0.36 eV (17%), r²SCAN 0.39 eV (18%). At the Si and Ge of a channel, its barriers counted from H₂ in the gas were on average 0.33 eV too low (21%), and its energies to free an H atom 0.48 eV too high (18%). Some of the measured barriers count from H₂ dissolved in the oxide, which could move that first error by 0.1 eV (6%) either way. Those are all in Si, SiGe, SiC or SiO₂, and no other material's, passivant's or step's energy was checked. In 162 cases drawn at random, a wider search from another seed found a top over 0.1 eV lower in r²SCAN for 11, by up to 1.05 eV (65% of its barrier). In 124 cases, VASP's r²SCAN barrier on the same structures differed by 0.01 eV on average (0.9%).", "notes": ["In r²SCAN another route's end, with the products placed otherwise, lies 0.17 eV under this one's, so the barrier from there is that much higher.", "The two paths differ in whether In27–O225 changes, so some of the functionals' spread may come from that."], "conventions": "The reaction energy is the end's less the start's. Each is this route's own local minimum, with the reactants or the products side by side, and their lowest form can lie well under it. Atoms keep their numbers in the clean stack, but for added ones and the site's own H, which follow those, and z runs across the layers. Each near atom is given in one periodic image, so a bond may cross the cell's edge. An IAO charge is an atom's charge in our DFT code's intrinsic atomic orbitals. This thin cell's gap is wider than the bulk's, so it can hold a carrier on atoms that it would leave in a thick layer.", "bonds_in_HSE06": {"broken": ["Zn45–O225", "Zn51–O103", "Zn51–O213", "O106–H246"], "formed": ["In27–O225", "Zn51–O106", "O225–H246"]}, "barrier_eV": {"HSE06": 0.38, "HISS": 0.42, "r²SCAN": 0.39}, "reverse_barrier_eV": {"HSE06": 0.5, "HISS": 0.58, "r²SCAN": 0.54}, "reaction_energy_eV": {"HSE06": -0.12, "HISS": -0.16, "r²SCAN": -0.15}, "agreement_of_the_functionals": {"spread_of_the_barrier": "0.04 eV, or 11% of HSE06's barrier", "all_give_the_reaction_energy_one_sign": true}, "paths": {"HSE06": {"distance_along_it_angstrom": [0.0, 1.16, 2.26, 2.96, 3.84, 4.67, 5.58], "uncorrected_energy_eV": [0.0, 0.16, 0.4, 0.16, 0.1, 0.03, -0.13], "lengths_angstrom": {"In27–O225": [2.71, 3.25, 3.56, 3.34, 3.0, 2.6, 2.4], "Zn45–O225": [1.98, 1.97, 1.99, 2.18, 2.67, 3.17, 3.19], "Zn51–O103": [2.18, 2.06, 2.17, 2.31, 2.59, 2.86, 2.91], "Zn51–O106": [3.19, 3.02, 2.18, 2.12, 2.17, 2.07, 2.02], "Zn51–O213": [2.17, 2.58, 3.02, 3.15, 3.23, 3.35, 3.36], "O106–H246": [0.96, 0.97, 1.17, 1.63, 1.79, 2.23, 3.03], "O225–H246": [2.78, 1.95, 1.26, 0.99, 0.98, 0.96, 0.96]}}, "r²SCAN": {"distance_along_it_angstrom": [0.0, 1.21, 2.18, 2.91, 3.77, 4.53, 5.29], "uncorrected_energy_eV": [0.0, 0.2, 0.4, 0.15, 0.08, -0.02, -0.17], "lengths_angstrom": {"Zn45–O225": [2.0, 1.97, 2.0, 2.21, 2.8, 3.2, 3.18], "Zn51–O103": [2.17, 2.06, 2.18, 2.31, 2.61, 2.81, 2.84], "Zn51–O106": [3.14, 2.95, 2.16, 2.15, 2.14, 2.06, 2.02], "Zn51–O213": [2.19, 2.63, 3.07, 3.19, 3.29, 3.37, 3.39], "O106–H246": [0.97, 0.98, 1.18, 1.65, 1.86, 2.33, 3.01], "O225–H246": [2.87, 1.96, 1.26, 0.99, 0.98, 0.96, 0.96]}}}, "hydrogen's_vibrations_in_r²SCAN": {"moving_atoms_with_all_others_held": ["H246"], "harmonic_modes_per_cm": {"start": [551, 919, 3580], "top": ["654i", 1326, 1496], "end": [630, 684, 3614]}, "zero_point_energy_to_add_eV": {"barrier": {"H": -0.138, "D": -0.098}, "reverse_barrier": {"H": -0.131, "D": -0.092}, "reaction_energy": {"H": -0.008, "D": -0.005}}}, "rates": {"about": "Estimates as (kT/h) exp(−barrier/kT), with any zero-point term above, and with no entropy or tunnelling. They are for atoms that already lie as at that end, so the supply of a reactant isn't in them. A barrier under 0.15 eV has none, nor has a path with no top between its ends, or an end that is held or that lies over a dip. The isotope ratio is from the harmonic partition functions of the modes above. An error of 0.1 eV is a factor of 18 at 125 °C, and of 6 at 400 °C.", "forward at 125 °C": {"log10_per_second": {"HSE06": 9.9, "HISS": 9.3, "r²SCAN": 9.7}, "spread_in_decades": 0.6, "rate_over_that_with_D_for_every_moving_H": 3.8}, "forward at 400 °C": {"log10_per_second": {"HSE06": 11.3, "HISS": 11.0, "r²SCAN": 11.3}, "spread_in_decades": 0.3, "rate_over_that_with_D_for_every_moving_H": 2.4}, "reverse at 125 °C": {"log10_per_second": {"HSE06": 8.2, "HISS": 7.2, "r²SCAN": 7.7}, "spread_in_decades": 1.0, "rate_over_that_with_D_for_every_moving_H": 3.6}, "reverse at 400 °C": {"log10_per_second": {"HSE06": 10.4, "HISS": 9.8, "r²SCAN": 10.1}, "spread_in_decades": 0.6, "rate_over_that_with_D_for_every_moving_H": 2.4}}, "electrons_in_HSE06": {"gap of amorphous InGaZnO₄, eV": 2.62, "start": {"iao_charges": {"H246": 0.35, "O106": -1.07, "O225": -1.15}}, "top": {"iao_charges": {"H246": 0.3, "O106": -1.19, "O225": -1.09}}, "end": {"iao_charges": {"H246": 0.35, "O106": -1.38, "O225": -0.87}}}, "ends_in_HSE06": {"start": [{"atom": "H246", "bonds_angstrom": {"O106": 0.963}}, {"atom": "O106", "bonds_angstrom": {"H246": 0.963, "Zn60": 2.007, "Zn57": 2.026, "Zn45": 2.135}, "bond_angles_degrees": [90.2, 99.7, 106.3, 107.8, 122.5, 127.2]}, {"atom": "O225", "bonds_angstrom": {"Zn47": 1.954, "Zn45": 1.984, "In35": 2.108}, "bond_angles_degrees": [94.7, 117.4, 118.1]}], "end": [{"atom": "H246", "bonds_angstrom": {"O225": 0.959}}, {"atom": "O106", "bonds_angstrom": {"Zn60": 1.951, "Zn45": 2.004, "Zn51": 2.022, "Zn57": 2.036}, "bond_angles_degrees": [86.8, 96.6, 105.6, 119.4, 121.5, 126.8]}, {"atom": "O225", "bonds_angstrom": {"H246": 0.959, "Zn47": 2.044, "In35": 2.194, "In27": 2.396}, "bond_angles_degrees": [97.5, 98.4, 101.8, 112.8, 117.5, 129.1]}]}, "near_atoms_in_HSE06_angstrom": {"start": {"H246": [0.12, -0.72, -0.69], "O106": [-0.22, -1.24, 0.04], "O225": [0.67, 1.49, 0.9], "Zn45": [-0.38, 0.04, 1.74], "Zn51": [-1.36, 0.5, -2.38], "Zn47": [1.96, 1.0, -0.49], "Zn60": [1.49, -1.99, 0.76], "O187": [0.54, 1.43, -1.9], "In35": [-0.37, 2.87, -0.3], "Zn57": [-1.8, -2.28, -0.69], "O140": [-2.68, -0.25, 1.35], "O98": [2.71, -0.77, -0.62], "O62": [0.86, -1.33, 2.67], "O201": [-2.67, -0.76, -1.55], "O237": [-1.17, 0.89, 3.31], "O92": [1.23, -1.83, -3.23], "O232": [3.11, 2.53, -0.06], "O74": [-1.13, 3.58, 1.58], "O88": [1.64, -3.69, -0.34], "Ga16": [2.16, -0.41, 3.61], "O231": [2.81, 1.21, 3.05], "O103": [-0.61, 1.08, -4.35], "Ga4": [-0.9, 2.71, 3.36], "In27": [2.58, 3.0, 2.09], "O121": [0.74, 3.55, 3.29], "O213": [-3.04, 1.3, -3.5]}, "top, those over 0.1 Å from the start": {"H246": [0.0, 0.0, 0.0], "O106": [-0.18, -1.05, -0.47], "O225": [0.32, 1.04, 0.64], "Zn45": [-0.59, -0.12, 1.98], "Zn51": [-0.97, 0.2, -2.07], "Zn60": [1.47, -1.86, 0.24], "O187": [0.68, 1.6, -1.88], "In35": [-0.45, 2.84, -0.38], "O98": [2.83, -0.65, -0.77], "O62": [0.75, -1.32, 2.71], "O237": [-1.25, 0.94, 3.42], "O92": [1.36, -1.88, -3.25], "O232": [3.07, 2.55, 0.09], "O88": [1.61, -3.72, -0.47], "Ga16": [2.09, -0.38, 3.53], "O231": [2.76, 1.23, 2.96], "O103": [-0.76, 1.01, -4.07], "In27": [2.72, 3.15, 2.19], "O213": [-3.43, 1.13, -3.55]}, "end, those over 0.1 Å from the start": {"H246": [0.49, 1.44, 1.56], "O106": [-0.3, -1.05, 0.03], "O225": [0.95, 1.9, 0.85], "Zn45": [-0.8, -0.55, 1.9], "Zn51": [-0.76, 0.14, -1.54], "Zn47": [2.15, 1.15, -0.62], "Zn60": [1.45, -1.8, 0.45], "O187": [0.66, 1.57, -1.83], "In35": [-0.41, 3.07, -0.42], "O140": [-2.79, -0.29, 1.4], "O98": [2.77, -0.65, -0.72], "O62": [0.78, -1.37, 2.73], "O237": [-1.11, 0.9, 3.18], "O232": [3.23, 2.65, -0.12], "O88": [1.63, -3.6, -0.44], "O231": [2.72, 1.24, 2.99], "In27": [2.64, 3.1, 2.05], "O213": [-3.27, 1.19, -3.51]}}, "run_times": ["r²SCAN relaxation in our DFT code (245 atoms): 102 s on 16 vCPUs (AMD EPYC).", "r²SCAN single point with a search for lower states in our DFT code, 4 runs (245 to 246 atoms): 120 to 132 s each on 16 vCPUs (AMD EPYC).", "sketches of the reaction's routes from a model of springs: 4 s on 2 vCPUs (AMD EPYC).", "searches for saddles and their ends with a learned potential, and not DFT (246 atoms): 17 s on one shared H100.", "r²SCAN single point in our DFT code, 3 runs (246 atoms): 32 to 40 s each on 16 vCPUs (AMD EPYC).", "r²SCAN relaxation of a reaction's end in our DFT code, 6 runs (246 atoms): 77 to 99 s each on 16 vCPUs (AMD EPYC).", "r²SCAN elastic band in our DFT code (246 atoms): 604 s on 16 vCPUs (AMD EPYC).", "HSE06 relaxation in our DFT code (245 atoms): 22 s on one H200.", "HSE06 single point with a search for lower states in our DFT code, 2 runs (245 to 246 atoms): 35 to 39 s each on one H200.", "HSE06 relaxation of a reaction's end in our DFT code (246 atoms): 21 s on one H100.", "HSE06 relaxation of a reaction's end in our DFT code (246 atoms): 23 s on one H200.", "HSE06 elastic band in our DFT code (246 atoms): 85 s on one H100.", "HSE06 single point with a search for lower states in our DFT code, 2 runs (246 atoms): 37 s each on one H100.", "HISS single point with a search for lower states in our DFT code, 4 runs (245 to 246 atoms): 52 to 61 s each on one H200.", "r²SCAN displacements of hydrogen in our DFT code, 3 runs (246 atoms): 123 to 201 s each on 16 vCPUs (AMD EPYC)."]}